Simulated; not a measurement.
{"material": "amorphous B₀.₆Al₀.₄O₁.₅ on InP", "family": "amorphous insulators on silicon, germanium and other cubic channels", "design": {"channel": "InP", "host": "B", "guest": "Al", "share": 0.4, "nitrogen": 0}, "what": "one periodic stack of amorphous B₀.₆Al₀.₄O₁.₅ and InP(001), with two interfaces", "formula": "Al28In48B42O117P40", "method": "A stack is periodic, with two abrupt interfaces on InP(001), and has no native oxide, interlayer, hydrogen or fixed charge. Both of the channel's faces end in In. The insulator has just enough extra anions to take the electrons of the faces' cut bonds. The insulator was melted and quenched between the faces by the learned potential PET-MAD, with every mass set to 25 u, under restraints that keep the channel whole, its back bonds free of anions, the anions apart and the film unpolarised. Then r²SCAN relaxed it for up to about eight steps at one k-point, with the channel's inner planes held, and lined up the two sides by the potentials at their atoms. The insulator's edges are medians over 6 cells of the glass alone, which PET-MAD quenched and r²SCAN relaxed. They are from PBE0 with 1/ε∞ of exact exchange, in one snapshot of PET-MAD's zero-point and 300 K vibrations. The channel's edges are HSE06's at r²SCAN's lattice, with the valence edge raised as spin–orbit coupling raises r²SCAN's. The code is our DFT code, but for the channel's lattice and spin–orbit shift and the glass's ε∞, which are VASP's.", "check_against_measurements": {"summary": "This method failed its check, against internal photoemission from one group on 12 channels and photoemission from seven groups on silicon. Between channels, a change in the insulator's conduction edge over the channel's valence edge was 0.68 eV off (root mean square), where 0.5 was allowed and predicting no change gives 0.70. A change of insulator was 0.69 eV off for electrons, against 0.64, and 0.87 for holes, against 0.92. Without silica, both were about twice as far off as predicting no change. Against internal photoemission, the conduction edges of insulators other than silica lay 0.5 eV too low on silicon, on average, and 0.5 eV too high on germanium. Barriers for holes were 0.7 eV too high on average, and Al₂O₃'s and HfO₂'s on silicon 0.9 to 2.3 eV too high. Nine of the alloy channels weren't compared, SiGe among them. The channel's gap, which the barrier for electrons subtracts, is unchecked, as are the density, the permittivity and the bonds.", "properties": {}}, "caveats": ["The potential feels no long-range field, and it sets where the ions near the interface end up, and so the interface's dipole. Melting eight pairs again in r²SCAN moved their mean barriers by up to 0.7 eV, and the standard errors leave that out.", "A stack has a gap if r²SCAN gives it over 0.3 eV at its one k-point. The others are averaged in, and the mean is unsound if they are the majority.", "By our own rule, a cell is partly crystallised if its cations' strongest Bragg peak is over half a perfect crystal's. Glassy ones have 0.15 to 0.4 of it, and some lie between.", "The hybrid's gaps of these glasses can miss those of real films by about 2 eV either way. Silica's is 9.9 eV against a measured 8.9 (Afanas'ev and Stesmans, 2000)."], "this_stack": {"electron_barrier_ev": 4.367, "hole_barrier_ev": 3.124, "r2scan_gap_at_one_k_point_ev": 1.93}, "mean_of_all_stacks": {"electron_barrier_ev": 4.409, "hole_barrier_ev": 3.082, "percent_with_a_gap": 100.0}, "partly_crystallised": false, "strongest_bragg_peak_of_the_cations": 0.179, "mean_atom_of_the_channel_faces": {"bonds_to_insulator_anions": 2.625, "bonds_to_insulator_cations": 0.312, "bonds_along_the_face": 0.0, "share_with_under_four_bonds": 0.0}, "largest_force_left_ev_angstrom": 0.2, "quench_ps": 13.8, "structure_from_learned_potential": {"lattice_angstrom": [[11.81, 0.0, 0.0], [0.0, 11.81, 0.0], [0.0, 0.0, 34.235]], "sites_fractional": [["In", 0.0128, 0.9929, 0.4361], ["In", 0.2616, 0.2658, 0.4279], ["In", 0.0095, 0.5095, 0.4212], ["In", 0.2499, 0.7422, 0.4359], ["In", 0.507, 0.0056, 0.4293], ["In", 0.7396, 0.2268, 0.4273], ["In", 0.5189, 0.5061, 0.4352], ["In", 0.7574, 0.7434, 0.4286], ["P", 0.1318, 0.377, 0.3835], ["P", 0.383, 0.1328, 0.3872], ["P", 0.1315, 0.8699, 0.3902], ["P", 0.3855, 0.6256, 0.3916], ["P", 0.6278, 0.3725, 0.3894], ["P", 0.8848, 0.116, 0.3897], ["P", 0.6296, 0.8729, 0.3884], ["P", 0.8759, 0.6261, 0.3832], ["In", 0.9999, 0.2476, 0.345], ["In", 0.2524, 0.001, 0.3475], ["In", 0.0062, 0.7573, 0.3445], ["In", 0.2595, 0.5073, 0.345], ["In", 0.5021, 0.2542, 0.344], ["In", 0.7539, 0.0, 0.3454], ["In", 0.5006, 0.7512, 0.3457], ["In", 0.7478, 0.4968, 0.3441], ["P", 0.125, 0.125, 0.3018], ["P", 0.375, 0.375, 0.3018], ["P", 0.125, 0.625, 0.3018], ["P", 0.375, 0.875, 0.3018], ["P", 0.625, 0.125, 0.3018], ["P", 0.875, 0.375, 0.3018], ["P", 0.625, 0.625, 0.3018], ["P", 0.875, 0.875, 0.3018], ["In", 0.0, 0.0, 0.2587], ["In", 0.25, 0.25, 0.2587], ["In", 0.0, 0.5, 0.2587], ["In", 0.25, 0.75, 0.2587], ["In", 0.5, 0.0, 0.2587], ["In", 0.75, 0.25, 0.2587], ["In", 0.5, 0.5, 0.2587], ["In", 0.75, 0.75, 0.2587], ["P", 0.125, 0.375, 0.2156], ["P", 0.375, 0.125, 0.2156], ["P", 0.125, 0.875, 0.2156], ["P", 0.375, 0.625, 0.2156], ["P", 0.625, 0.375, 0.2156], ["P", 0.875, 0.125, 0.2156], ["P", 0.625, 0.875, 0.2156], ["P", 0.875, 0.625, 0.2156], ["In", 0.0, 0.25, 0.1725], ["In", 0.25, 0.0, 0.1725], ["In", 0.0, 0.75, 0.1725], ["In", 0.25, 0.5, 0.1725], ["In", 0.5, 0.25, 0.1725], ["In", 0.75, 0.0, 0.1725], ["In", 0.5, 0.75, 0.1725], ["In", 0.75, 0.5, 0.1725], ["P", 0.125, 0.125, 0.1294], ["P", 0.375, 0.375, 0.1294], ["P", 0.125, 0.625, 0.1294], ["P", 0.375, 0.875, 0.1294], ["P", 0.625, 0.125, 0.1294], ["P", 0.875, 0.375, 0.1294], ["P", 0.625, 0.625, 0.1294], ["P", 0.875, 0.875, 0.1294], ["In", 0.9962, 0.0051, 0.0876], ["In", 0.2474, 0.2536, 0.0866], ["In", 0.0059, 0.4933, 0.0854], ["In", 0.2523, 0.7481, 0.0869], ["In", 0.5023, 0.9975, 0.089], ["In", 0.7511, 0.252, 0.0854], ["In", 0.5041, 0.4962, 0.0855], ["In", 0.7518, 0.7469, 0.0873], ["P", 0.1224, 0.3614, 0.038], ["P", 0.3855, 0.1313, 0.0489], ["P", 0.1275, 0.8814, 0.0474], ["P", 0.3794, 0.6244, 0.0433], ["P", 0.6308, 0.3782, 0.0395], ["P", 0.8834, 0.1336, 0.0433], ["P", 0.6215, 0.8716, 0.0473], ["P", 0.8881, 0.6321, 0.0465], ["In", 0.9987, 0.2384, 0.9876], ["In", 0.2556, 0.011, 0.0108], ["In", 0.0014, 0.7696, 0.0038], ["In", 0.2364, 0.5145, 0.0046], ["In", 0.5158, 0.2329, 0.0015], ["In", 0.7545, 0.9948, 0.0091], ["In", 0.5015, 0.7546, 0.0003], ["In", 0.7662, 0.513, 0.0028], ["O", 0.7236, 0.2179, 0.7885], ["O", 0.1593, 0.1745, 0.5223], ["O", 0.133, 0.9526, 0.7141], ["B", 0.0306, 0.791, 0.647], ["O", 0.3554, 0.6906, 0.7751], ["O", 0.3968, 0.9551, 0.7388], ["O", 0.6366, 0.1473, 0.5891], ["B", 0.7061, 0.7245, 0.9623], ["Al", 0.0739, 0.0617, 0.8101], ["O", 0.3938, 0.0689, 0.8731], ["B", 0.8165, 0.9057, 0.4794], ["O", 0.7244, 0.2111, 0.5229], ["O", 0.8999, 0.1627, 0.9453], ["Al", 0.8888, 0.8313, 0.9332], ["B", 0.9342, 0.4323, 0.8191], ["O", 0.63, 0.106, 0.983], ["O", 0.1551, 0.555, 0.5207], ["O", 0.0147, 0.4799, 0.4789], ["O", 0.1259, 0.1813, 0.8379], ["O", 0.627, 0.1113, 0.4584], ["O", 0.2244, 0.9979, 0.8208], ["O", 0.877, 0.8934, 0.9821], ["O", 0.9349, 0.5102, 0.7899], ["Al", 0.2012, 0.6764, 0.7684], ["O", 0.196, 0.7718, 0.7286], ["O", 0.5241, 0.4912, 0.7766], ["O", 0.3612, 0.9086, 0.4415], ["O", 0.869, 0.3786, 0.6643], ["B", 0.7998, 0.0676, 0.6951], ["Al", 0.6481, 0.1202, 0.9325], ["B", 0.552, 0.6677, 0.5475], ["O", 0.6813, 0.5942, 0.4574], ["O", 0.3944, 0.0278, 0.9418], ["B", 0.8305, 0.8109, 0.8517], ["O", 0.6336, 0.9957, 0.5407], ["B", 0.4158, 0.7709, 0.7944], ["Al", 0.0785, 0.2844, 0.7484], ["O", 0.8074, 0.6877, 0.674], ["O", 0.7181, 0.0875, 0.7221], ["B", 0.1025, 0.5538, 0.4857], ["Al", 0.0836, 0.4273, 0.8882], ["B", 0.1787, 0.1152, 0.9333], ["B", 0.7738, 0.3145, 0.7989], ["B", 0.2953, 0.2434, 0.6252], ["O", 0.3641, 0.8506, 0.9147], ["Al", 0.6395, 0.18, 0.7482], ["Al", 0.6242, 0.7322, 0.8318], ["O", 0.3709, 0.2723, 0.9691], ["O", 0.3312, 0.529, 0.9425], ["O", 0.5249, 0.5673, 0.5627], ["Al", 0.3574, 0.3649, 0.8497], ["O", 0.193, 0.361, 0.8626], ["B", 0.2716, 0.2119, 0.6984], ["Al", 0.5988, 0.818, 0.6152], ["O", 0.1156, 0.6232, 0.9844], ["O", 0.3819, 0.3823, 0.4539], ["B", 0.88, 0.3964, 0.7037], ["B", 0.5603, 0.3255, 0.6892], ["Al", 0.4945, 0.6207, 0.7529], ["O", 0.5735, 0.3731, 0.5599], ["O", 0.7786, 0.0881, 0.6566], ["O", 0.0241, 0.7703, 0.9386], ["O", 0.5616, 0.796, 0.8755], ["O", 0.5123, 0.389, 0.854], ["O", 0.3453, 0.7595, 0.4867], ["O", 0.8085, 0.3678, 0.5416], ["O", 0.6433, 0.6064, 0.7347], ["B", 0.2434, 0.8098, 0.6385], ["B", 0.2282, 0.4508, 0.7891], ["O", 0.1331, 0.6186, 0.4529], ["O", 0.3139, 0.2482, 0.6615], ["O", 0.3576, 0.8754, 0.9847], ["B", 0.2798, 0.5758, 0.9085], ["O", 0.8855, 0.8608, 0.4512], ["O", 0.9406, 0.7868, 0.8464], ["O", 0.1923, 0.5282, 0.7638], ["O", 0.5836, 0.964, 0.6078], ["O", 0.987, 0.5405, 0.5576], ["O", 0.0425, 0.3576, 0.9345], ["O", 0.9552, 0.5324, 0.9276], ["O", 0.8236, 0.0135, 0.4915], ["O", 0.1486, 0.0432, 0.902], ["O", 0.7958, 0.8418, 0.8904], ["Al", 0.6799, 0.1787, 0.6394], ["B", 0.4188, 0.0675, 0.7367], ["O", 0.0543, 0.141, 0.7644], ["O", 0.4277, 0.5667, 0.6419], ["O", 0.9831, 0.4506, 0.8538], ["Al", 0.2146, 0.2904, 0.5449], ["O", 0.7969, 0.4684, 0.7205], ["O", 0.0469, 0.6806, 0.7829], ["O", 0.6558, 0.6512, 0.9887], ["O", 0.9583, 0.9824, 0.9188], ["B", 0.3955, 0.3895, 0.4938], ["O", 0.746, 0.3025, 0.617], ["O", 0.5857, 0.6807, 0.5087], ["Al", 0.6569, 0.4572, 0.7477], ["Al", 0.6969, 0.0796, 0.5023], ["O", 0.0307, 0.7926, 0.688], ["O", 0.7388, 0.7851, 0.6184], ["O", 0.4739, 0.6685, 0.9442], ["O", 0.3171, 0.4608, 0.8132], ["O", 0.1492, 0.1571, 0.4522], ["B", 0.4523, 0.5266, 0.6781], ["O", 0.5309, 0.4763, 0.9371], ["Al", 0.5894, 0.4755, 0.8218], ["O", 0.1635, 0.5588, 0.9052], ["O", 0.1456, 0.1038, 0.971], ["O", 0.7476, 0.8075, 0.8251], ["O", 0.8865, 0.3991, 0.9762], ["B", 0.3985, 0.8534, 0.4748], ["Al", 0.6541, 0.8857, 0.9043], ["B", 0.2605, 0.8867, 0.8159], ["O", 0.4892, 0.4602, 0.5036], ["O", 0.6429, 0.8223, 0.952], ["O", 0.8697, 0.6699, 0.7545], ["O", 0.9633, 0.3475, 0.7252], ["O", 0.0104, 0.0053, 0.8531], ["B", 0.3334, 0.2674, 0.9324], ["O", 0.8823, 0.327, 0.8123], ["B", 0.8247, 0.7466, 0.6408], ["O", 0.8164, 0.3174, 0.4715], ["O", 0.4971, 0.1345, 0.7509], ["O", 0.3341, 0.3393, 0.5206], ["B", 0.1166, 0.8314, 0.7098], ["O", 0.934, 0.7709, 0.6277], ["Al", 0.4413, 0.7367, 0.8984], ["O", 0.7553, 0.5829, 0.5248], ["O", 0.4989, 0.7545, 0.6434], ["B", 0.0873, 0.4945, 0.5481], ["Al", 0.0107, 0.0183, 0.737], ["B", 0.8109, 0.3976, 0.63], ["B", 0.3709, 0.9132, 0.9471], ["Al", 0.6896, 0.2869, 0.5682], ["O", 0.3213, 0.1106, 0.711], ["O", 0.9036, 0.0277, 0.7057], ["O", 0.5605, 0.773, 0.5649], ["O", 0.3434, 0.6325, 0.8829], ["Al", 0.0288, 0.8123, 0.8071], ["O", 0.7646, 0.0324, 0.9225], ["O", 0.5649, 0.014, 0.9058], ["Al", 0.2637, 0.1116, 0.8543], ["B", 0.4118, 0.6829, 0.6384], ["O", 0.3043, 0.7168, 0.6283], ["Al", 0.5301, 0.362, 0.9045], ["O", 0.7274, 0.8353, 0.4903], ["O", 0.426, 0.5883, 0.7097], ["B", 0.4523, 0.5546, 0.9418], ["O", 0.6109, 0.2542, 0.9213], ["O", 0.1913, 0.2684, 0.7154], ["O", 0.7093, 0.4157, 0.7963], ["B", 0.9483, 0.6167, 0.7754], ["B", 0.8756, 0.0643, 0.9294], ["O", 0.8108, 0.7054, 0.9497], ["O", 0.6258, 0.5946, 0.8464], ["B", 0.956, 0.4313, 0.9462], ["O", 0.1578, 0.3446, 0.7919], ["B", 0.5303, 0.4637, 0.5432], ["B", 0.0391, 0.0093, 0.89], ["B", 0.1873, 0.2818, 0.8291], ["O", 0.0143, 0.9413, 0.7819], ["B", 0.4464, 0.0343, 0.9043], ["Al", 0.8473, 0.5084, 0.5577], ["O", 0.8116, 0.4893, 0.6074], ["Al", 0.062, 0.6296, 0.9368], ["O", 0.3084, 0.2368, 0.8286], ["O", 0.5035, 0.4203, 0.6799], ["O", 0.3824, 0.3281, 0.9026], ["O", 0.0668, 0.0193, 0.4912], ["B", 0.1266, 0.118, 0.49], ["Al", 0.2844, 0.953, 0.7049], ["Al", 0.7825, 0.6249, 0.7171], ["O", 0.245, 0.1999, 0.9186], ["O", 0.1262, 0.3943, 0.5618], ["O", 0.2897, 0.8969, 0.6594], ["O", 0.4968, 0.9007, 0.4901], ["O", 0.6174, 0.3222, 0.7258], ["Al", 0.6036, 0.8483, 0.52], ["O", 0.1305, 0.81, 0.628], ["O", 0.2786, 0.2356, 0.5897], ["B", 0.7918, 0.3027, 0.5087], ["O", 0.1828, 0.8031, 0.811], ["B", 0.6829, 0.6144, 0.4973], ["B", 0.6162, 0.0338, 0.58], ["O", 0.5686, 0.2336, 0.6662], ["O", 0.53, 0.7464, 0.791], ["O", 0.3738, 0.8585, 0.8164]]}, "structure_after_r2scan": {"lattice_angstrom": [[11.81, 0.0, 0.0], [0.0, 11.81, 0.0], [0.0, 0.0, 34.235]], "sites_fractional": [["In", 0.0115, 0.9946, 0.4368], ["In", 0.2564, 0.2651, 0.4289], ["In", 0.0063, 0.5072, 0.4219], ["In", 0.2458, 0.7394, 0.4351], ["In", 0.503, 0.0056, 0.4275], ["In", 0.7377, 0.2252, 0.4269], ["In", 0.516, 0.5061, 0.4336], ["In", 0.7554, 0.7454, 0.4288], ["P", 0.1288, 0.3761, 0.3836], ["P", 0.378, 0.1343, 0.3871], ["P", 0.1276, 0.8698, 0.3904], ["P", 0.3826, 0.6247, 0.3909], ["P", 0.6274, 0.3725, 0.3891], ["P", 0.8847, 0.1158, 0.3898], ["P", 0.6286, 0.8728, 0.3879], ["P", 0.874, 0.6261, 0.3841], ["In", 0.9987, 0.2469, 0.3448], ["In", 0.2504, 0.9992, 0.3476], ["In", 0.0045, 0.7559, 0.3447], ["In", 0.2577, 0.5051, 0.3449], ["In", 0.5011, 0.2536, 0.3441], ["In", 0.7539, 0.9998, 0.3454], ["In", 0.4994, 0.7504, 0.3456], ["In", 0.7478, 0.4968, 0.3441], ["P", 0.125, 0.125, 0.3018], ["P", 0.375, 0.375, 0.3018], ["P", 0.125, 0.625, 0.3018], ["P", 0.375, 0.875, 0.3018], ["P", 0.625, 0.125, 0.3018], ["P", 0.875, 0.375, 0.3018], ["P", 0.625, 0.625, 0.3018], ["P", 0.875, 0.875, 0.3018], ["In", 0.0, 0.0, 0.2587], ["In", 0.25, 0.25, 0.2587], ["In", 0.0, 0.5, 0.2587], ["In", 0.25, 0.75, 0.2587], ["In", 0.5, 0.0, 0.2587], ["In", 0.75, 0.25, 0.2587], ["In", 0.5, 0.5, 0.2587], ["In", 0.75, 0.75, 0.2587], ["P", 0.125, 0.375, 0.2156], ["P", 0.375, 0.125, 0.2156], ["P", 0.125, 0.875, 0.2156], ["P", 0.375, 0.625, 0.2156], ["P", 0.625, 0.375, 0.2156], ["P", 0.875, 0.125, 0.2156], ["P", 0.625, 0.875, 0.2156], ["P", 0.875, 0.625, 0.2156], ["In", 0.0, 0.25, 0.1725], ["In", 0.25, 0.0, 0.1725], ["In", 0.0, 0.75, 0.1725], ["In", 0.25, 0.5, 0.1725], ["In", 0.5, 0.25, 0.1725], ["In", 0.75, 0.0, 0.1725], ["In", 0.5, 0.75, 0.1725], ["In", 0.75, 0.5, 0.1725], ["P", 0.125, 0.125, 0.1294], ["P", 0.375, 0.375, 0.1294], ["P", 0.125, 0.625, 0.1294], ["P", 0.375, 0.875, 0.1294], ["P", 0.625, 0.125, 0.1294], ["P", 0.875, 0.375, 0.1294], ["P", 0.625, 0.625, 0.1294], ["P", 0.875, 0.875, 0.1294], ["In", 0.9944, 0.0057, 0.0878], ["In", 0.2452, 0.2559, 0.0861], ["In", 0.9984, 0.5003, 0.0846], ["In", 0.2497, 0.7482, 0.0868], ["In", 0.5009, 0.9995, 0.0885], ["In", 0.7444, 0.2553, 0.0848], ["In", 0.4989, 0.4984, 0.085], ["In", 0.7497, 0.7488, 0.087], ["P", 0.1134, 0.364, 0.038], ["P", 0.3845, 0.1349, 0.0485], ["P", 0.1175, 0.8758, 0.0473], ["P", 0.3695, 0.6217, 0.0413], ["P", 0.6204, 0.3787, 0.0379], ["P", 0.8689, 0.1249, 0.0432], ["P", 0.6129, 0.8654, 0.0466], ["P", 0.8818, 0.6389, 0.0428], ["In", 0.9757, 0.2455, 0.9935], ["In", 0.2561, 0.0033, 0.0154], ["In", 0.9849, 0.7879, 0.9982], ["In", 0.2147, 0.5228, 0.003], ["In", 0.502, 0.2369, 0.9963], ["In", 0.7386, 0.9903, 0.0064], ["In", 0.4906, 0.7518, 0.9982], ["In", 0.7519, 0.5188, 0.0021], ["O", 0.6823, 0.2018, 0.7918], ["O", 0.1573, 0.1706, 0.5248], ["O", 0.0914, 0.9347, 0.7176], ["B", 0.9885, 0.7626, 0.6484], ["O", 0.3116, 0.6804, 0.7776], ["O", 0.3501, 0.9394, 0.738], ["O", 0.6187, 0.148, 0.5886], ["B", 0.6795, 0.7258, 0.9522], ["Al", 0.052, 0.0456, 0.8085], ["O", 0.3714, 0.071, 0.8729], ["B", 0.8112, 0.9097, 0.4792], ["O", 0.7105, 0.2122, 0.5226], ["O", 0.9599, 0.1603, 0.9418], ["Al", 0.8615, 0.8366, 0.922], ["B", 0.8825, 0.4259, 0.8268], ["O", 0.6109, 0.0974, 0.9825], ["O", 0.1491, 0.5584, 0.5219], ["O", 0.0188, 0.4715, 0.4791], ["O", 0.0862, 0.1635, 0.8391], ["O", 0.6215, 0.112, 0.4571], ["O", 0.2057, 0.9958, 0.8162], ["O", 0.8485, 0.8893, 0.9738], ["O", 0.8805, 0.5072, 0.7985], ["Al", 0.1534, 0.6704, 0.7771], ["O", 0.1335, 0.745, 0.7336], ["O", 0.4779, 0.4789, 0.7738], ["O", 0.36, 0.902, 0.4379], ["O", 0.847, 0.3787, 0.6656], ["B", 0.7555, 0.0591, 0.6993], ["Al", 0.636, 0.1233, 0.9331], ["B", 0.5402, 0.6692, 0.5454], ["O", 0.678, 0.5943, 0.4566], ["O", 0.3863, 0.0334, 0.9415], ["B", 0.7805, 0.8201, 0.8536], ["O", 0.6236, 0.9967, 0.5402], ["B", 0.3764, 0.7588, 0.7952], ["Al", 0.0443, 0.2708, 0.7496], ["O", 0.7625, 0.6692, 0.6768], ["O", 0.6693, 0.0625, 0.7255], ["B", 0.1007, 0.5516, 0.4863], ["Al", 0.0517, 0.419, 0.8891], ["B", 0.16, 0.0965, 0.9361], ["B", 0.7259, 0.3029, 0.802], ["B", 0.2834, 0.2488, 0.6265], ["O", 0.3367, 0.859, 0.9151], ["Al", 0.597, 0.1604, 0.7518], ["Al", 0.5842, 0.7182, 0.831], ["O", 0.3411, 0.2726, 0.9712], ["O", 0.2929, 0.5278, 0.9383], ["O", 0.5122, 0.5697, 0.5611], ["Al", 0.3175, 0.3493, 0.8513], ["O", 0.1526, 0.3449, 0.8637], ["B", 0.236, 0.2016, 0.6984], ["Al", 0.5647, 0.8174, 0.6133], ["O", 0.1043, 0.6381, 0.9809], ["O", 0.3797, 0.3839, 0.4513], ["B", 0.8482, 0.3874, 0.7058], ["B", 0.5422, 0.3272, 0.6906], ["Al", 0.4685, 0.6175, 0.7544], ["O", 0.5609, 0.3743, 0.5588], ["O", 0.739, 0.0978, 0.6621], ["O", 0.9949, 0.772, 0.9336], ["O", 0.5187, 0.7893, 0.8727], ["O", 0.4725, 0.3726, 0.8536], ["O", 0.3462, 0.7568, 0.4848], ["O", 0.7972, 0.3663, 0.542], ["O", 0.6209, 0.6001, 0.7434], ["B", 0.2004, 0.7705, 0.6419], ["B", 0.1836, 0.4407, 0.7932], ["O", 0.1279, 0.6174, 0.4532], ["O", 0.2823, 0.2485, 0.6634], ["O", 0.3565, 0.8791, 0.9846], ["B", 0.237, 0.5785, 0.9061], ["O", 0.8808, 0.8654, 0.4509], ["O", 0.8909, 0.7902, 0.8579], ["O", 0.1404, 0.522, 0.7711], ["O", 0.5593, 0.9646, 0.6058], ["O", 0.9788, 0.5355, 0.5573], ["O", 0.021, 0.3787, 0.938], ["O", 0.9093, 0.5455, 0.9435], ["O", 0.8155, 0.0181, 0.4908], ["O", 0.1376, 0.0318, 0.9004], ["O", 0.7438, 0.8866, 0.8856], ["Al", 0.6508, 0.187, 0.6391], ["B", 0.3755, 0.0505, 0.7364], ["O", 0.0224, 0.1262, 0.7642], ["O", 0.4249, 0.5569, 0.6425], ["O", 0.9349, 0.4396, 0.8614], ["Al", 0.2124, 0.2905, 0.5452], ["O", 0.7607, 0.4542, 0.7219], ["O", 0.003, 0.675, 0.7999], ["O", 0.6454, 0.651, 0.9809], ["O", 0.9389, 0.9823, 0.9119], ["B", 0.3893, 0.3896, 0.4914], ["O", 0.7275, 0.3035, 0.6169], ["O", 0.5821, 0.6804, 0.5076], ["Al", 0.6139, 0.4448, 0.7457], ["Al", 0.687, 0.0802, 0.5018], ["O", 0.9848, 0.786, 0.6881], ["O", 0.6986, 0.7746, 0.622], ["O", 0.4369, 0.666, 0.9419], ["O", 0.2763, 0.448, 0.8158], ["O", 0.1469, 0.1552, 0.4541], ["B", 0.4502, 0.5375, 0.6803], ["O", 0.4918, 0.4738, 0.9349], ["Al", 0.5402, 0.4619, 0.8197], ["O", 0.1206, 0.558, 0.9024], ["O", 0.1476, 0.0553, 0.9715], ["O", 0.7096, 0.7898, 0.8252], ["O", 0.8596, 0.3831, 0.9792], ["B", 0.3974, 0.8506, 0.4718], ["Al", 0.6032, 0.8812, 0.9009], ["B", 0.2322, 0.8816, 0.8158], ["O", 0.4798, 0.4618, 0.5025], ["O", 0.6046, 0.8219, 0.9485], ["O", 0.8588, 0.657, 0.7539], ["O", 0.9279, 0.3352, 0.728], ["O", 0.0247, 0.9534, 0.8516], ["B", 0.2985, 0.2621, 0.9354], ["O", 0.8291, 0.3213, 0.8195], ["B", 0.782, 0.7281, 0.6438], ["O", 0.8122, 0.3136, 0.4722], ["O", 0.452, 0.1186, 0.751], ["O", 0.3245, 0.335, 0.5162], ["B", 0.0681, 0.813, 0.7131], ["O", 0.8914, 0.7436, 0.6291], ["Al", 0.3977, 0.7379, 0.8978], ["O", 0.7501, 0.5802, 0.5241], ["O", 0.4531, 0.7573, 0.6361], ["B", 0.0814, 0.4935, 0.5484], ["Al", 0.9686, 0.0024, 0.7394], ["B", 0.7933, 0.3971, 0.6306], ["B", 0.3581, 0.9198, 0.9473], ["Al", 0.6758, 0.2874, 0.5677], ["O", 0.281, 0.095, 0.7076], ["O", 0.8601, 0.0188, 0.709], ["O", 0.5429, 0.7758, 0.5618], ["O", 0.2958, 0.6419, 0.881], ["Al", 0.9941, 0.8179, 0.8203], ["O", 0.7747, 0.0851, 0.9285], ["O", 0.551, 0.0237, 0.9029], ["Al", 0.234, 0.0976, 0.8557], ["B", 0.3829, 0.6688, 0.6377], ["O", 0.2683, 0.68, 0.6334], ["Al", 0.4921, 0.3554, 0.9048], ["O", 0.723, 0.8377, 0.4902], ["O", 0.414, 0.6094, 0.7078], ["B", 0.4141, 0.553, 0.9389], ["O", 0.5713, 0.2533, 0.9277], ["O", 0.1584, 0.2577, 0.7169], ["O", 0.6597, 0.3999, 0.7955], ["B", 0.9127, 0.6113, 0.7842], ["B", 0.8885, 0.0824, 0.9291], ["O", 0.7702, 0.7165, 0.93], ["O", 0.5745, 0.5812, 0.8447], ["B", 0.9286, 0.436, 0.9524], ["O", 0.1171, 0.3307, 0.7937], ["B", 0.5183, 0.4653, 0.5422], ["B", 0.0344, 0.9869, 0.8887], ["B", 0.1465, 0.2657, 0.8305], ["O", 0.9718, 0.9297, 0.7848], ["B", 0.4304, 0.0444, 0.9038], ["Al", 0.8389, 0.5063, 0.5581], ["O", 0.8003, 0.4874, 0.6074], ["Al", 0.029, 0.6307, 0.9372], ["O", 0.2681, 0.2236, 0.8291], ["O", 0.5185, 0.4428, 0.6922], ["O", 0.3455, 0.3177, 0.9035], ["O", 0.0617, 0.0182, 0.4925], ["B", 0.1237, 0.1157, 0.4923], ["Al", 0.2381, 0.9394, 0.7039], ["Al", 0.7555, 0.6119, 0.7218], ["O", 0.2082, 0.1956, 0.9239], ["O", 0.1231, 0.3939, 0.5616], ["O", 0.2376, 0.8633, 0.6622], ["O", 0.4947, 0.9015, 0.4867], ["O", 0.5875, 0.2975, 0.727], ["Al", 0.5968, 0.8499, 0.5186], ["O", 0.09, 0.7602, 0.6295], ["O", 0.2838, 0.2455, 0.5904], ["B", 0.7823, 0.3014, 0.509], ["O", 0.1503, 0.8009, 0.8139], ["B", 0.6787, 0.6132, 0.4966], ["B", 0.5989, 0.0344, 0.579], ["O", 0.5356, 0.2559, 0.6606], ["O", 0.4912, 0.7367, 0.79], ["O", 0.3435, 0.8494, 0.8173]]}, "definitions": "The barrier for holes is the channel's valence edge less the insulator's, and that for electrons is the insulator's conduction edge less the channel's. By our own rule, the glass's valence edge passes over one filled level for every 20 anions, which in oxides usually puts it 0.2 to 0.7 eV under the highest, and with nitrogen can put it further. Its conduction edge passes over up to as many empty levels that are spread over fewer than ten atoms.", "run_times": ["r²SCAN and HSE06 on the channel's crystal in our DFT code (8 atoms): 28 s on 16 vCPUs (AMD EPYC).", "melt, quench and vibrations of the glass with PET-MAD, 6 runs (125 atoms): 2,730 to 4,845 s each on 4 vCPUs (AMD EPYC).", "r²SCAN relaxation of the glass in our DFT code, 6 runs (125 atoms): 120 to 436 s each on 16 vCPUs (AMD EPYC, Intel Xeon).", "levels of the glass in our DFT code, once with HSE06 and twice with dielectric-dependent PBE0, 6 runs (125 atoms): 251 to 324 s each on 16 vCPUs (AMD EPYC, Intel Xeon).", "melt and quench of the insulator on the channel with PET-MAD, 10 runs (275 atoms): 1,328 to 2,486 s each on 16 vCPUs (AMD EPYC).", "r²SCAN relaxation of the stack in our DFT code, 10 runs (275 atoms): 223 to 358 s each on 16 vCPUs (AMD EPYC, Intel Xeon)."]}